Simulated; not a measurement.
{"formula": "Sc6SnS4", "space_group": "Cmcm", "property": "plasma frequency and Fermi velocity", "method": {"name": "r²SCAN", "program": "The DFT code and BoltzTraP2 26.3.1", "known_error": "In our tests on 28 metals, its plasma frequencies missed the measured ones by 13% in the median and were mostly too high, most of all in the magnets Fe and FeSn, at 1.7 and 2.6 times the measured."}, "notes": ["BoltzTraP2 interpolated the bands from 627 irreducible k-points. The sums over the Fermi surface are at 300 K, without spin–orbit coupling. The plasma frequency is Drude's, unscreened. All electrons are taken to have one mean free path λ, which isn't calculated. Correlations that make electrons heavier are left out."], "values": {"plasma_frequency_eV": 2.33, "rms_fermi_velocity_1e5_m_per_s": 2.74, "resistivity_times_mean_free_path_1e-16_ohm_m2": 28.0, "lowest_plasma_frequency_eV": 1.94, "highest_plasma_frequency_eV": 2.9, "resistivity_times_mean_free_path_along_best_axis_1e-16_ohm_m2": 19.2, "resistivity_times_mean_free_path_along_worst_axis_1e-16_ohm_m2": 40.6}, "structure": {"cell": {"a": 3.71, "b": 12.295, "c": 18.757}, "sites": [["Sc", "4a", 0, 0, 0], ["Sc", "4c", 0, 0.1463, 0.25], ["Sc", "8f", 0, 0.2729, 0.5842], ["Sc", "8f", 0, 0.4594, 0.1595], ["Sn", "4c", 0, 0.8299, 0.25], ["S", "8f", 0, 0.0916, 0.1219], ["S", "8f", 0, 0.3618, 0.0409]], "relaxed_in": "r²SCAN", "starting_structure": "a calculated one from the Alexandria database"}, "ground_state": {"method": "r²SCAN", "program": "dft", "energy_above_hull_meV_per_atom": 12, "magnetic_order": "none"}, "notes_on_the_results": {"notes": ["The plasma frequency is 2.90 eV along a, 2.02 along b and 1.94 along c, with a root mean square of 2.33. On their own k-mesh, these sums have 0.54 states per eV and atom at the Fermi level.", "The resistivity times λ is 19.2 × 10⁻¹⁶ Ω m² along a, 33.1 along b and 40.6 along c, with a harmonic mean of 28.0."]}, "run_times": {"this_property": ["r²SCAN single point with band energies, 7 runs (22 atoms, 216 k-points): from 23 s (bands at 54 k-points) to 71 s (bands at 627 k-points) on 16 vCPUs (AMD EPYC), summing to 5.7 min.", "BoltzTraP2, band interpolation and Boltzmann transport, 4 runs (22 atoms, 12 bands): from 4 s (110 irreducible k-points) to 5 s (627 irreducible k-points) on 4 vCPUs, summing to 19 s.", "Together these used 92 vCPU-minutes."]}}